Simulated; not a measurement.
{"formula": "C11H7O3Re", "space_group": "P-1", "property": "refractive index and optical absorption", "method": {"name": "r²SCAN+rVV10 by independent particles, moved to HSE06's gap, without excitons, local fields, phonons or spin–orbit coupling", "program": "dft", "known_error": "In our tests on three crystals of molecules or rare-gas atoms the refractive index was 6 to 9% too high, partly because their relaxed cells are denser than the measured ones."}, "notes": ["If p, d or f levels of Re form a band edge, spin–orbit coupling mixes them, which can brighten a weak or forbidden transition, though not one that parity forbids, and can shrink the spread between polarisations.", "The onsets rest on HSE06's gap, which is too narrow in such crystals, and leave out excitons, which lower a real edge and so take back much of that error, or reverse it. In our two tests, that gap lay 0.3 and 0.4 eV above the measured edge of absorption.", "Coordinates of k are in the reciprocal axes of the conventional cell.", "The remaining notes are on the crystal's structure and ground state.", "In a crystal of molecules, the gap in r²SCAN+rVV10 was typically 35 to 45% narrower than by G₀W₀ in our tests."], "values": {"refractive_index_at_long_wavelengths": 1.92, "electronic_permittivity": 3.7, "refractive_index_at_589_nm": 1.98, "refractive_index_at_589_nm_by_polarisation": {"at 29° from b": 1.92, "at 43° from a": 1.97, "at 37° from c": 2.06}, "birefringence_at_long_wavelengths": 0.122, "birefringence_at_589_nm": 0.142, "abbe_number": 22, "onset_of_direct_absorption_at_1_per_μm_eV": 4.61, "onset_above_band_gap_eV": 0.0, "onset_of_direct_absorption_at_10_per_μm_eV": 4.68, "direct_absorption_at_589_nm_per_μm": 0, "efficiency_of_an_ideal_solar_cell_0.5_μm_thick_by_direct_absorption_percent": 0.0}, "structure": {"cell": {"a": 5.925, "b": 6.709, "c": 12.214, "alpha": 94.84, "beta": 90.42, "gamma": 100.72}, "sites": [["Re", "2i", 0.1657, 0.4628, 0.2885], ["H", "2i", 0.0949, 0.8145, 0.959], ["H", "2i", 0.099, 0.7341, 0.4877], ["H", "2i", 0.1908, 0.4534, 0.9358], ["H", "2i", 0.2513, 0.2123, 0.8999], ["H", "2i", 0.2705, 0.3927, 0.6466], ["H", "2i", 0.4513, 0.9157, 0.0925], ["H", "2i", 0.4622, 0.8769, 0.3664], ["C", "2i", 0.0264, 0.3016, 0.7816], ["C", "2i", 0.0671, 0.7746, 0.7322], ["C", "2i", 0.0992, 0.3319, 0.6721], ["C", "2i", 0.116, 0.3027, 0.8967], ["C", "2i", 0.0958, 0.7936, 0.046], ["C", "2i", 0.0969, 0.7369, 0.3993], ["C", "2i", 0.2116, 0.7907, 0.2237], ["C", "2i", 0.281, 0.8438, 0.114], ["C", "2i", 0.2923, 0.8104, 0.3347], ["C", "2i", 0.3276, 0.3401, 0.3914], ["C", "2i", 0.3453, 0.3653, 0.1743], ["O", "2i", 0.2213, 0.9098, 0.7444], ["O", "2i", 0.4286, 0.2696, 0.4549], ["O", "2i", 0.4569, 0.3167, 0.1031]], "relaxed_in": "r²SCAN+rVV10", "starting_structure": "a measured one from the Crystallography Open Database"}, "ground_state": {"method": "r²SCAN+rVV10", "program": "dft", "energy_above_hull_meV_per_atom": 266, "magnetic_order": "none"}, "notes_on_the_results": {"notes": ["Every transition is moved up by 0.82 eV, which makes the least direct gap 4.61 eV, as in HSE06. That is also its band gap.", "The transition across r²SCAN+rVV10's least direct gap, at the zone-boundary point k = (0.5, −0.5, 0.5), is weak: its Kane energy 2|p|²/m is 0.92 eV, as a mean over polarisations. The first transition at that point whose mean Kane energy is 1 eV or more lies 0.40 eV higher. But absorption is strong just above that gap, so the transition across the least direct gap doesn't describe the edge.", "Some polarisation reaches 1 per μm at 4.61 eV, and at 4.80 eV all of them do, a spread of 0.19 eV. The first polarisation lies at 25° from c and the last at 43° from a, 89° apart.", "Up to 12 eV, the mean ε₂, smoothed by 0.1 eV, has 8 peaks, of which the lowest in energy and the most prominent are 5.8 at 5.4 eV, 5.6 at 5.9 eV, 6.1 at 7.1 eV and 2.5 at 11.0 eV.", "The remaining notes are on the crystal's structure and ground state.", "Its volume ends 6% smaller than in the measured structure from which it began. The calculation leaves out thermal and zero-point expansion."]}, "run_times": {"this_property": ["HSE06 single point with band energies (44 atoms, 18 k-points, bands at 7 k-points): 57 s on 16 vCPUs (Intel Xeon).", "r²SCAN+rVV10 single point with independent-particle optics (44 atoms, 40 k-points, 20-point k-mesh for the optics, 206 bands, k·p interpolation between the k-points): 27 s on 16 vCPUs (AMD EPYC).", "r²SCAN+rVV10 single point with independent-particle optics (44 atoms, 40 k-points, 1 k-point for the optics, 79 empty bands): 21 s on 16 vCPUs (AMD EPYC).", "Together these used 28 vCPU-minutes."]}}